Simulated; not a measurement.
{"formula": "La2MnRh3As4", "space_group": "P-4m2", "property": "relaxed structure and formation energy", "method": {"name": "r²SCAN", "program": "dft", "known_error": "On magnetic metals in our tests, it missed measured formation enthalpies by 0.08 eV per atom and volumes by 2% on average. Its competing phases and elements may have used any of our builds. Put on one zero, their energies agreed within 0.13 meV per atom in nine of ten, but about one magnetic run in fifty ended in another state."}, "notes": ["A learned potential took the relaxation's first steps, and DFT finished it. No distortion of lower symmetry was looked for, except any that an order of spins or orbitals brings, so the crystal may be unstable against one.", "The hull is built from a list of measured and predicted phases of these elements, in the same method. Most of those were relaxed by a learned potential and then loosely by DFT, which in a few left the potential's cell as it was.", "In our tests the cohesive energies of 22 transition metals missed by 0.4 eV per atom on average, and a compound carries its elements' errors in proportion.", "The states at the Fermi level are averaged over about 0.1 eV.", "A label such as Rh1 counts that element's sites, in the structure's order.", "Our list of phases has no other structure of this formula, so none was compared.", "r²SCAN can give a metal moments that are too large, or that the real one lacks, and can choose the wrong order."], "caution": "Some of these results are doubtful; see the notes after them.", "values": {"formation_energy_eV_per_atom": -1.034, "energy_above_hull_meV_per_atom": 22, "cohesive_energy_eV_per_atom": 4.92, "band_gap_eV": 0.0, "states_at_fermi_level_per_eV_per_atom": 0.43, "unenhanced_sommerfeld_coefficient_mJ_per_K2_per_mol_of_atoms": 1.01, "density_g_per_cm3": 8.23, "volume_Å3_per_atom": 18.98, "magnetic_order": "antiferromagnetic", "kind_of_order_is_decided_in_this_method": true, "net_moment_μB_per_formula_unit": 0.0, "dimensions_of_bonding": 3, "is_polar": false, "nearest_neighbours_Å": {"Rh–As": 2.45, "Mn–As": 2.58, "La–As": 3.25}, "neighbours": {"La": "8 As (4 at 3.25 and 4 at 3.30 Å), 7 Rh (4 at 3.32, 2 at 3.41 and 1 at 3.58 Å) and 2 Mn at 3.41 Å [1 more As at 4.04 Å]", "Mn": "4 As at 2.58 Å, 4 Rh at 3.06 Å and 4 La at 3.41 Å [MnAs₄ tetrahedron, angles 107 to 114°]", "Rh1": "4 As at 2.58 Å, 4 Mn at 3.06 Å and 4 La at 3.41 Å [RhAs₄ tetrahedron, angles 107 to 114°]", "Rh2": "5 As (4 at 2.45 and 1 at 2.50 Å) and 5 La (4 at 3.32 and 1 at 3.58 Å) [distorted RhAs₅ square pyramid]", "As1 and As2": "4 Rh at 2.45 Å and 4 La at 3.25 Å", "As3": "3 Rh (1 at 2.50 and 2 at 2.58 Å), 2 Mn at 2.58 Å and 4 La at 3.30 Å"}, "shortest_distances_of_other_pairs_Å": {"Rh–Rh": 3.83}, "lowest_mixture_of_other_formulas": [{"formula": "LaRh2As2", "space_group": "P4/nmm", "share_of_atoms": 0.5, "formation_energy_eV_per_atom": -1.066, "structure_is_from": "the Materials Project"}, {"formula": "MnRhAs", "space_group": "P-62m", "share_of_atoms": 0.3, "formation_energy_eV_per_atom": -0.518, "structure_is_from": "the Materials Project"}, {"formula": "LaAs", "space_group": "Fm-3m", "share_of_atoms": 0.2, "formation_energy_eV_per_atom": -1.838, "structure_is_from": "the Materials Project"}], "energy_above_that_mixture_meV_per_atom": 22}, "structure": {"cell": {"a": 4.331, "c": 10.12}, "sites": [["La", "2g", 0, 0.5, 0.2603], ["Mn", "1a", 0, 0, 0], ["Rh", "1b", 0.5, 0.5, 0], ["Rh", "2g", 0, 0.5, 0.6136], ["As", "1c", 0.5, 0.5, 0.5], ["As", "1d", 0, 0, 0.5], ["As", "2g", 0, 0.5, 0.8608]], "relaxed_in": "r²SCAN", "before_relaxation": {"source": "a calculated one from the Alexandria database", "space_group": "P-4m2", "cell": {"a": 4.337, "c": 10.136}, "sites": [["La", "2g", 0, 0.5, 0.2565], ["Mn", "1a", 0, 0, 0], ["Rh", "1b", 0.5, 0.5, 0], ["Rh", "2g", 0, 0.5, 0.6187], ["As", "1c", 0.5, 0.5, 0.5], ["As", "1d", 0, 0, 0.5], ["As", "2g", 0, 0.5, 0.8651]]}}, "notes_on_the_results": {"notes": ["Through its 8 As, La shares faces with 4 La and 5 Rh, edges with 4 La, 2 Mn and 2 Rh, and corners with 4 La, 4 Mn and 8 Rh. Through its 4 As, Mn shares edges with 4 La and 4 Rh, and corners with 8 La, 4 Mn (Mn–As–Mn 114°) and 4 Rh. Through its 4 As, Rh1 shares edges with 4 La and 4 Mn, and corners with 8 La and 8 Rh (Rh–As–Rh 114 to 123°). Through its 5 As, Rh2 shares faces with 5 La, edges with 4 Rh, and corners with 4 La, 2 Mn and 6 Rh (Rh–As–Rh 123 to 124°).", "The formation energy is relative to double hcp La, antiferromagnetic δ-Mn (lower in r²SCAN than its usual form), fcc Rh and black As (not its usual form).", "A non-collinear magnetic order, of which none was calculated, is likely to be lower."]}, "run_times": {"relaxation_and_ground_state": ["The learned potential PET-OMat, first guess at the structure, which DFT may not use (10 atoms): 10 s on 4 vCPUs (AMD EPYC).", "r²SCAN single point, 3 runs (10 atoms, spin-polarised): from 18 s (64 k-points) to 31 s (392 k-points, light settings) on 4 vCPUs (AMD EPYC), summing to 72 s.", "r²SCAN single point, 13 runs (spin-polarised): from 12 s (10 atoms, 512 k-points, light settings) to 2.4 min (40 atoms, 128 k-points) on 16 vCPUs (AMD EPYC), summing to 13 min.", "r²SCAN relaxation, 5 runs (spin-polarised): from 21 s (10 atoms, 196 k-points, 5 steps) to 2.9 min (40 atoms, 50 k-points, 5 steps) on 16 vCPUs (AMD EPYC), summing to 7.0 min.", "r²SCAN single point with band energies (40 atoms, 128 k-points, bands at 77 k-points, spin-polarised): 4.3 min on 16 vCPUs (AMD EPYC).", "Together these used 6.4 vCPU-hours."]}}